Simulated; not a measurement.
{"formula": "Y3Sc4Rh4", "space_group": "Immm", "property": "plasma frequency and Fermi velocity", "method": {"name": "r²SCAN", "program": "The DFT code and BoltzTraP2 26.3.1", "known_error": "In our tests on 28 metals, its plasma frequencies missed the measured ones by 13% in the median and were mostly too high, most of all in the magnets Fe and FeSn, at 1.7 and 2.6 times the measured."}, "notes": ["BoltzTraP2 interpolated the bands from 1151 irreducible k-points. The sums over the Fermi surface are at 300 K, without spin–orbit coupling. The plasma frequency is Drude's, unscreened. All electrons are taken to have one mean free path λ, which isn't calculated. Correlations that make electrons heavier are left out."], "values": {"plasma_frequency_eV": 2.41, "rms_fermi_velocity_1e5_m_per_s": 2.65, "resistivity_times_mean_free_path_1e-16_ohm_m2": 25.7, "lowest_plasma_frequency_eV": 2.06, "highest_plasma_frequency_eV": 2.63, "resistivity_times_mean_free_path_along_best_axis_1e-16_ohm_m2": 22.2, "resistivity_times_mean_free_path_along_worst_axis_1e-16_ohm_m2": 36.9}, "structure": {"cell": {"a": 3.78, "b": 8.432, "c": 14.773}, "sites": [["Y", "2a", 0, 0, 0], ["Y", "4j", 0.5, 0, 0.3915], ["Sc", "8l", 0, 0.3116, 0.3332], ["Rh", "4h", 0, 0.2057, 0.5], ["Rh", "4i", 0, 0, 0.233]], "relaxed_in": "r²SCAN", "starting_structure": "a calculated one from the Alexandria database"}, "ground_state": {"method": "r²SCAN", "program": "dft", "energy_above_hull_meV_per_atom": 73, "magnetic_order": "none"}, "notes_on_the_results": {"notes": ["The plasma frequency is 2.63 eV along b, 2.52 along a and 2.06 along c, with a root mean square of 2.41. On their own k-mesh, these sums have 0.68 states per eV and atom at the Fermi level.", "The resistivity times λ is 22.2 × 10⁻¹⁶ Ω m² along b, 22.5 along a and 36.9 along c, with a harmonic mean of 25.7."]}, "run_times": {"this_property": ["r²SCAN single point with band energies, 7 runs (11 atoms, 225 k-points): from 15 s (bands at 60 k-points) to 55 s (bands at 1,151 k-points) on 16 vCPUs, summing to 3.0 min.", "BoltzTraP2, band interpolation and Boltzmann transport, 4 runs (11 atoms, 9 bands): from 4 s (60 irreducible k-points) to 11 s (1,151 irreducible k-points) on 4 vCPUs (AMD EPYC), summing to 24 s.", "Together these used 49 vCPU-minutes."]}}